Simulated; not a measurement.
{"formula": "TlBrF2", "space_group": "C2/m", "property": "electric field gradients and quadrupole couplings", "method": {"name": "r²SCAN+rVV10", "program": "dft", "known_error": "In our tests on 74 crystals, 83 quadrupole couplings of various elements lay typically 10% from the measured ones, and within 25% four times in five, though small ones can be far off."}, "notes": ["The gradients are for atoms at rest. Vzz is the tensor's principal value of largest size. A coupling is the size of eQVzz/h, for the isotope's tabulated quadrupole moment Q (Stone, IAEA, INDC(NDS)-0833, 2021).", "Spin–orbit coupling is left out, which can move the gradients at and beside Tl. In our tests it moved some heavy elements' by next to nothing, and Bi's in Bi₂Se₃ by over half.", "We haven't compared a gradient at Tl with measurement, so the known error doesn't cover it.", "The remaining notes are on the crystal's structure and ground state.", "The gap of a halide in r²SCAN+rVV10 is typically 25 to 35% too narrow, by our tests."], "caution": "Some of these results are doubtful; see the notes after them.", "structure": {"cell": {"a": 5.649, "b": 11.596, "c": 5.147, "beta": 95.97}, "sites": [["Tl", "4g", 0, 0.162, 0], ["Br", "4i", 0.2479, 0, 0.2829], ["F", "8j", 0.1958, 0.3001, 0.2249]], "relaxed_in": "r²SCAN+rVV10", "starting_structure": "a calculated one, made by putting other elements into a structure from the Materials Project or the Crystallography Open Database and relaxing it with the learned potential PET-OMat"}, "values": {"sites": {"Tl": {"Vzz_1e21_V_per_m2": 10.8, "asymmetry": 0.06}, "Br": {"Vzz_1e21_V_per_m2": -38.4, "asymmetry": 0.22, "Vzz_axis": "at 89° to its shortest bond (to Tl)", "isotope": "79Br", "quadrupole_coupling_size_MHz": 287, "highest_NQR_line_MHz": 144}, "F": {"Vzz_1e21_V_per_m2": -9.27, "asymmetry": 0.9}}}, "ground_state": {"method": "r²SCAN+rVV10", "program": "dft", "energy_above_hull_meV_per_atom": 58, "magnetic_order": "none"}, "notes_on_the_results": {"notes": ["By Löwdin's projections, Br's p orbital along the axis of Vzz holds 1.93 electrons, and the two across it 1.60 each on average. These counts move charge from anions to cations, so they compare only between sites with like neighbours, and to about 0.03 electron. In our tests such counts followed large changes of a gradient, but not always those of about 10%.", "Where the asymmetry is near 1, Vzz's sign and axis say little."]}, "run_times": {"this_property": ["r²SCAN+rVV10 single point with electric field gradients (8 atoms, 240 k-points): 25 s on 4 vCPUs (Intel Xeon).", "r²SCAN+rVV10 single point (8 atoms, 240 k-points): 35 s on 4 vCPUs (Intel Xeon).", "Together these used 4.0 vCPU-minutes."]}}